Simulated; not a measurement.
{"formula": "Ba2PtGa", "space_group": "P2_1/m", "property": "electric field gradients and quadrupole couplings", "method": {"name": "r²SCAN", "program": "dft", "known_error": "These runs use's own PAW data, which differ from the ground state's."}, "notes": ["The gradients are for atoms at rest. Vzz is the tensor's principal value of largest size. A coupling is the size of eQVzz/h, for the isotope's tabulated quadrupole moment Q (Stone, IAEA, INDC(NDS)-0833, 2021). A site's number counts its element's sites in the structure's order.", "Spin–orbit coupling is left out, which can move the gradients at and beside Pt. In our tests it moved some heavy elements' by next to nothing, and Bi's in Bi₂Se₃ by over half.", "We haven't compared a gradient at Pt with measurement, so the known error doesn't cover it."], "caution": "Some of these results are doubtful; see the notes after them.", "values": {"sites": {"Ba1": {"Vzz_1e21_V_per_m2": -8.8, "asymmetry": 0.31, "isotope": "137Ba", "quadrupole_coupling_size_MHz": 50.2, "highest_NQR_line_MHz": 25.5}, "Ba2": {"Vzz_1e21_V_per_m2": 6.22, "asymmetry": 0.69, "isotope": "137Ba", "quadrupole_coupling_size_MHz": 35.5, "highest_NQR_line_MHz": 19.1}, "Pt": {"Vzz_1e21_V_per_m2": -24.4, "asymmetry": 0.28, "Vzz_axis": "along b"}, "Ga": {"Vzz_1e21_V_per_m2": 4.64, "asymmetry": 0.74, "isotope": "69Ga", "quadrupole_coupling_size_MHz": 19.2, "highest_NQR_line_MHz": 10.4}}}, "structure": {"cell": {"a": 6.227, "b": 4.59, "c": 9.363, "beta": 102.93}, "sites": [["Ba", "2e", 0.2171, 0.25, 0.4388], ["Ba", "2e", 0.7242, 0.25, 0.9184], ["Pt", "2e", 0.179, 0.25, 0.7803], ["Ga", "2e", 0.6842, 0.25, 0.2698]], "relaxed_in": "r²SCAN", "starting_structure": "a calculated one from the Alexandria database"}, "ground_state": {"method": "r²SCAN", "program": "dft", "energy_above_hull_meV_per_atom": 50, "magnetic_order": "none"}, "notes_on_the_results": {"notes": ["By Löwdin's projections in the DFT code, Pt's d orbitals hold 9.11 electrons, and dxy + dx²−y² − (dxz + dyz)/2 − dz² is +0.13, with z along the axis of Vzz. These counts move charge from anions to cations, so they compare only between sites with like neighbours, and to about 0.03 electron. A positive imbalance makes Vzz more positive, but uneven p orbitals, which aren't counted, often outweigh it.", "The gradient at Pt is what is left of large parts that cancel.", "At Ba1, Ba2 and Ga, a coarser mesh of k-points may change the gradient by up to a quarter, or by 0.04 × 10²¹ V/m² where it is small.", "The remaining notes are on the crystal's structure and ground state.", "Another structure of this formula, one from Alexandria in space group R3m, lies 25 meV per atom below the crystal."]}, "run_times": {"this_property": ["r²SCAN single point with electric field gradients (8 atoms, 1,540 k-points): 1.7 min on 16 vCPUs (Intel Xeon).", "r²SCAN single point with electric field gradients on a coarser k-mesh as a check (8 atoms, 720 k-points): 2.1 min on 4 vCPUs (Intel Xeon).", "r²SCAN single point (8 atoms, 336 k-points): 14 s on 16 vCPUs (AMD EPYC).", "Together these used 40 vCPU-minutes."]}}